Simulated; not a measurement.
{"formula": "Zr3NiGe2", "space_group": "Pnma", "property": "Bader charges", "method": {"name": "r²SCAN, with Bader's analysis of the density", "program": "our DFT code", "known_error": "In our tests on over 100 crystals, our DFT code's and VASP's mean charges of an element differed by 0.01 e in the median, and by about 0.3 e at most, in perchlorates, where our DFT code's match a calculation with all the electrons."}, "notes": ["Sites are numbered by element in the order of the structure's list, and are given only where an element's atoms differ by 0.05 e or more.", "A Bader charge is not an oxidation state: in a salt it's usually smaller, and in an alloy it also counts how the atoms share the space.", "Our own script averages the atoms' charges, and gives any maximum of the density on a bond between two like atoms of a non-metal or metalloid to those atoms.", "Electrons between the atoms, as in an electride, count as an atom's unless the density has a maximum there."], "structure": {"cell": {"a": 10.764, "b": 3.896, "c": 10.48}, "sites": [["Zr", "4c", 0.0464, 0.25, 0.1222], ["Zr", "4c", 0.2087, 0.25, 0.8088], ["Zr", "4c", 0.3788, 0.25, 0.0653], ["Ni", "4c", 0.1388, 0.25, 0.3596], ["Ge", "4c", 0.308, 0.25, 0.509], ["Ge", "4c", 0.4794, 0.25, 0.8144]], "relaxed_in": "r²SCAN", "starting_structure": "a calculated one from the Alexandria database"}, "values": {"mean_charges_e": {"Zr": 1.39, "Ni": -1.05, "Ge": -1.56}, "charges_of_unlike_sites_e": {"Zr1": 1.37, "Zr2": 1.35, "Zr3": 1.44, "Ge1": -1.68, "Ge2": -1.44}, "mean_basin_volumes_Å3": {"Zr": 15.9, "Ni": 16.1, "Ge": 23.1}}, "ground_state": {"method": "r²SCAN", "program": "our DFT code", "energy_above_hull_meV_per_atom": 31, "magnetic_order": "none"}, "run_times": {"this_property": ["Our DFT code, r²SCAN single point with Bader charges (24 atoms, 224 k-points): 34 s on 16 vCPUs (AMD EPYC)."]}}